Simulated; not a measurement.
{"formula": "PbSiO3", "space_group": "P2/c", "property": "relaxed structure and ground state", "method": {"name": "SCAN", "program": "VASP 6.6.1", "in_general": "The crystal is relaxed with density functional theory in VASP, a plane-wave PAW code, using SCAN, a meta-GGA functional, with spin. DFT starts from a learned potential's guess (PET-MAD or PET-OMat) where that lies near the starting structure, and from the starting structure too where the guess goes far. A few collinear magnetic orders are tried wherever a moment survives, and the relaxation keeps the starting symmetry unless such an order lowers it. All this is at 0 K, for perfectly ordered crystals, without zero-point energy, spin–orbit coupling, a Hubbard U or long-range dispersion forces. VASP gives the energies, forces and stresses, and our own optimiser moves the atoms and the cell, with the stress corrected for the finite cutoff.", "caveats": ["Spin–orbit coupling, which is left out, may narrow this gap. In our tests on 186 insulators with lead, pooled over methods from PBE and r²SCAN to hybrids and G₀W₀, it took 0.3 eV off the gap in the median, and up to 1.4."]}, "structure": {"cell": {"a": 11.186, "b": 7.029, "c": 12.964, "beta": 119.61}, "sites": [["Pb", "4g", 0.1284, 0.4358, 0.1736], ["Pb", "4g", 0.1976, 0.1972, 0.9017], ["Pb", "4g", 0.439, 0.1156, 0.3479], ["Si", "4g", 0.1379, 0.0937, 0.6091], ["Si", "4g", 0.2492, 0.3178, 0.4628], ["Si", "4g", 0.4638, 0.3738, 0.8462], ["O", "2a", 0, 0, 0], ["O", "2f", 0.5, 0.7267, 0.25], ["O", "4g", 0.0984, 0.2141, 0.6955], ["O", "4g", 0.1389, 0.4513, 0.3563], ["O", "4g", 0.1846, 0.2625, 0.548], ["O", "4g", 0.2458, 0.0759, 0.1689], ["O", "4g", 0.284, 0.128, 0.4137], ["O", "4g", 0.364, 0.4459, 0.2892], ["O", "4g", 0.3872, 0.445, 0.5437], ["O", "4g", 0.4, 0.2098, 0.8917]], "relaxed_in": "SCAN", "starting_structure": "a measured one from the Crystallography Open Database", "before_relaxation": {"space_group": "P2/c", "cell": {"a": 11.23, "b": 7.08, "c": 12.951, "beta": 119.57}, "sites": [["Pb", "4g", 0.1292, 0.4333, 0.1739], ["Pb", "4g", 0.199, 0.1959, 0.9001], ["Pb", "4g", 0.4373, 0.1143, 0.3469], ["Si", "4g", 0.1378, 0.093, 0.6086], ["Si", "4g", 0.2494, 0.3176, 0.4616], ["Si", "4g", 0.4641, 0.3746, 0.8461], ["O", "2a", 0, 0, 0], ["O", "2f", 0.5, 0.7249, 0.25], ["O", "4g", 0.1005, 0.2065, 0.6964], ["O", "4g", 0.1399, 0.4503, 0.3538], ["O", "4g", 0.1842, 0.2542, 0.5424], ["O", "4g", 0.2501, 0.0735, 0.171], ["O", "4g", 0.289, 0.1272, 0.4159], ["O", "4g", 0.3626, 0.4442, 0.2868], ["O", "4g", 0.3838, 0.4403, 0.5419], ["O", "4g", 0.3999, 0.2125, 0.8929]]}}, "values": {"volume_Å3_per_atom": 14.77, "density_g_per_cm3": 6.37, "formation_energy_eV_per_atom": -2.33, "band_gap_eV": 3.33, "least_direct_gap_eV": 3.37, "magnetic_order": "none"}, "measured": ["Measured at an unlisted temperature: a = 11.230 Å, b = 7.080 Å, c = 12.951 Å and β = 119.57° (Boucher and Peacor, Zeitschrift für Kristallographie 126, 98, 1968; COD 9008141). The relaxed volume is 1.1% smaller. In the measured cell, the relaxed fractional coordinates put every atom within 0.10 Å of its measured place."], "notes_on_the_results": {"notes": ["Relaxed PbSiO₃: space group P2/c, 60 atoms in the primitive cell, 14.77 Å³ per atom, 6.37 g/cm³", "Neighbours: Pb1 has 6 O (3 at 2.30 to 2.52 and 3 at 2.82 to 2.92 Å) [2 more O at 3.47 Å]. Pb2 and Pb3 have 5 O (4 at 2.28 to 2.55 and 1 at 2.91 to 3.01 Å) [1 more O at 3.22 to 3.23 Å]. Si1, Si2 and Si3 have 4 O at 1.60 to 1.65 Å [SiO₄ tetrahedron, angles 102 to 117°]. O1 has 2 Si at 1.63 Å (180° apart). O2 and O9 have 2 Si at 1.64 to 1.65 Å (128 to 129° apart). O3 and O10 have 1 Si at 1.61 to 1.63 Å and 3 Pb (2 at 2.33 to 2.52 and 1 at 2.91 to 3.01 Å). O4 has 1 Si at 1.62 Å and 3 Pb (1 at 2.32, 1 at 2.55 and 1 at 2.82 Å). O5 has 2 Si at 1.64 and 1.65 Å (148° apart) and 1 Pb at 2.92 Å. O6 has 1 Si at 1.60 Å and 2 Pb at 2.28 and 2.87 Å. O7 and O8 have 1 Si at 1.61 Å and 2 Pb at 2.28 to 2.46 Å. The shortest Si–Si distance is 2.96 Å, Pb–Si 3.40 Å and Pb–Pb 3.42 Å.", "Formation energy: −2.330 eV per atom, from fcc Pb (space group Fm-3m), Si (space group Fd-3m) and O₂ molecules.", "Magnetism: no moments survive from a start with parallel spins.", "Band gap (SCAN): 3.33 eV, indirect, from a point near k = (0.15, 0.5, 0.36) to the zone-boundary point k = (0, 0.5, 0). At their nearest, the two edges' k-points lie 0.26 Å⁻¹ apart. The least direct gap is 3.37 eV, at the zone-boundary point k = (0, 0.5, 0). Spin–orbit coupling, which is left out, may narrow this gap. In our tests on 186 insulators with lead, pooled over methods from PBE and r²SCAN to hybrids and G₀W₀, it took 0.3 eV off the gap in the median, and up to 1.4. Here k is in the reciprocal axes of the conventional cell."]}, "run_times": {"this_calculation": ["The learned potential PET-MAD, first guess at the structure, which DFT may not use (60 atoms): 14 s on 4 vCPUs (Intel Xeon).", "VASP, SCAN single point, 2 runs (60 atoms): 14 min (9 k-points, spin-polarised, light settings) and 35 min (32 k-points) on 16 vCPUs (AMD EPYC).", "The learned potential PET-OMat, finite-difference Hessian to precondition DFT's relaxation (60 atoms): 24 s on 4 vCPUs (AMD EPYC).", "VASP, SCAN relaxation (60 atoms, 9 k-points, 9 steps): 52 min on 16 vCPUs (AMD EPYC).", "VASP, SCAN single point with band energies (60 atoms, 12 k-points, bands at 109 k-points): 3.3 h on 16 vCPUs (AMD EPYC).", "Together these used 79 vCPU-hours."]}}